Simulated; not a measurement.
{"material": "amorphous CaO on InAlAs₂", "family": "amorphous insulators on silicon, germanium and other cubic channels", "design": {"channel": "InAlAs2", "host": "Ca", "guest": null, "share": 0.3, "nitrogen": 0}, "what": "band alignment of amorphous CaO and InAlAs₂(001), as the mean of 10 stacks", "method": "A stack is periodic, with two abrupt interfaces on InAlAs₂(001), and has no native oxide, interlayer, hydrogen or fixed charge. Both of the channel's faces end in Al and In. The insulator has just enough extra anions to take the electrons of the faces' cut bonds. The channel is an unstrained, ordered cell of eight atoms, and not a random alloy. The insulator was melted and quenched between the faces by the learned potential PET-MAD, with every mass set to 25 u, under restraints that keep the channel whole, its back bonds free of anions, the anions apart and the film unpolarised. Then r²SCAN relaxed it for up to about eight steps at one k-point, with the channel's inner planes held, and lined up the two sides by the potentials at their atoms. The insulator's edges are medians over 6 cells of the glass alone, which PET-MAD quenched and r²SCAN relaxed. They are from PBE0 with 1/ε∞ of exact exchange, in one snapshot of PET-MAD's zero-point and 300 K vibrations. The channel's edges are HSE06's at r²SCAN's lattice, with the valence edge raised as spin–orbit coupling raises r²SCAN's. The code is our DFT code, but for the channel's lattice and spin–orbit shift and the glass's ε∞, which are VASP's. The optical permittivity is from r²SCAN in VASP.", "check_against_measurements": {"summary": "This method failed its check, against internal photoemission from one group on 12 channels and photoemission from seven groups on silicon. Between channels, a change in the insulator's conduction edge over the channel's valence edge was 0.68 eV off (root mean square), where 0.5 was allowed and predicting no change gives 0.70. A change of insulator was 0.69 eV off for electrons, against 0.64, and 0.87 for holes, against 0.92. Without silica, both were about twice as far off as predicting no change. Against internal photoemission, the conduction edges of insulators other than silica lay 0.5 eV too low on silicon, on average, and 0.5 eV too high on germanium. Barriers for holes were 0.7 eV too high on average, and Al₂O₃'s and HfO₂'s on silicon 0.9 to 2.3 eV too high. Nine of the alloy channels weren't compared, SiGe among them. The channel's gap, which the barrier for electrons subtracts, is unchecked, as are the density, the permittivity and the bonds.", "properties": {}}, "caveats": ["The potential feels no long-range field, and it sets where the ions near the interface end up, and so the interface's dipole. Melting eight pairs again in r²SCAN moved their mean barriers by up to 0.7 eV, and the standard errors leave that out.", "A stack has a gap if r²SCAN gives it over 0.3 eV at its one k-point. The others are averaged in, and the mean is unsound if they are the majority.", "By our own rule, a cell is partly crystallised if its cations' strongest Bragg peak is over half a perfect crystal's. Glassy ones have 0.15 to 0.4 of it, and some lie between.", "The hybrid's gaps of these glasses can miss those of real films by about 2 eV either way. Silica's is 9.9 eV against a measured 8.9 (Afanas'ev and Stesmans, 2000)."], "percent_of_stacks_with_a_gap": 100.0, "channel_gap_ev": 1.361, "values": {"electron_barrier_ev": 1.301, "hole_barrier_ev": 2.106, "insulator_gap_ev": 4.768}, "standard_errors_of_sampling": {"electron_barrier_ev": 0.178, "hole_barrier_ev": 0.102, "insulator_gap_ev": 0.131}, "standard_deviation_between_stacks_ev": 0.307, "with_the_glass_edges_from": {"r2scan": {"electron_barrier_ev": 0.767, "hole_barrier_ev": 0.831}, "hse06": {"electron_barrier_ev": 0.997, "hole_barrier_ev": 1.513}, "dielectric_dependent_pbe0_at_rest": {"electron_barrier_ev": 1.466, "hole_barrier_ev": 2.26}}, "partly_crystallised_but_counted_with_the_rest": {"stacks": "1 of 10", "cells_of_the_glass": "2 of 6"}, "definitions": "The barrier for holes is the channel's valence edge less the insulator's, and that for electrons is the insulator's conduction edge less the channel's. By our own rule, the glass's valence edge passes over one filled level for every 20 anions, which in oxides usually puts it 0.2 to 0.7 eV under the highest, and with nitrogen can put it further. Its conduction edge passes over up to as many empty levels that are spread over fewer than ten atoms.", "run_times": ["r²SCAN and HSE06 on the channel's crystal in our DFT code (8 atoms): 322 s on 16 vCPUs (Intel Xeon).", "melt, quench and vibrations of the glass with PET-MAD, 6 runs (112 atoms): 1,870 to 2,284 s each on 4 vCPUs (AMD EPYC).", "r²SCAN relaxation of the glass in our DFT code, 6 runs (112 atoms): 133 to 741 s each on 16 vCPUs (AMD EPYC).", "levels of the glass in our DFT code, once with HSE06 and twice with dielectric-dependent PBE0, 6 runs (112 atoms): 326 to 710 s each on 16 vCPUs (AMD EPYC, Intel Xeon).", "melt and quench of the insulator on the channel with PET-MAD, 10 runs (254 atoms): 543 to 1,262 s each on 16 vCPUs (AMD EPYC, Intel Xeon).", "r²SCAN relaxation of the stack in our DFT code, 10 runs (254 atoms): 312 to 1,123 s each on 16 vCPUs (AMD EPYC, Intel Xeon)."]}